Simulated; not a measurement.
{"formula": "LaC6N9", "space_group": "Cmcm", "property": "orbital make-up of the electronic states", "method": {"name": "r²SCAN, with Löwdin's projections of the states", "program": "our DFT code", "known_error": "In our tests on 61 crystals, our DFT code and VASP agreed within 0.05 eV on a centre and 1 point on a share nine times in ten, but another choice of orbitals often changes a share by 10 to 60% of itself, and typically moves a centre by 0.1 eV, or by 0.3 for an early metal's d and 0.7 for a metal's p."}, "notes": ["Our DFT code projects the states on free atoms' orbitals, made orthogonal by Löwdin's method, and our own script averages over energy, so counts and shares are approximate.", "A shell's centre is the mean energy of the middle 80% of its filled states, over all its element's atoms, and its marks are the means around their 10% and 90% points. Its count includes its share of the bonds, so a formally empty shell has one too.", "What a shell has below the lowest energy that is counted, as in the 2s bands of N, O and F, is left out, so its count can be short.", "Energies are from the valence-band top, and states are counted down to −12 eV. A shell may have gaps between its marks, so its centre is a mean and needn't be a level. Weight in a distant band can pull a mark far out, and the centre too.", "The shares of the highest filled and the lowest empty state are means over any states that are degenerate with them. Those within 0.3 eV can differ, since a flatter band nearby can outweigh that state.", "The rest of the states lies in shells that aren't named, such as most elements' outer s, or in no orbital, as between the atoms. Most metals' empty p shells aren't projected on, so their neighbours' counts and shares take in part of that weight.", "The d shell of La is wide enough to take in part of the neighbours' states, so its weight in the filled states can be too high.", "The f shell of La is empty in the free atom, so its count is mixed in from other states, and its weight in the filled states depends much on the projection.", "r²SCAN puts the empty f levels of La too low, so their share of the lowest empty states can be too high.", "The remaining notes are on the crystal's structure and ground state.", "The gap in r²SCAN is typically 20 to 30% too narrow, by our tests."], "values": {"filled_shells": {"La 5d": {"electrons_per_atom": 1.2, "centre_eV": -4.0, "lower_mark_eV": -5.3, "upper_mark_eV": -1.3}, "La 4f": {"electrons_per_atom": 0.2, "centre_eV": -2.89, "lower_mark_eV": -4.7, "upper_mark_eV": -0.4}, "C 2p": {"electrons_per_atom": 2.1, "centre_eV": -4.48, "lower_mark_eV": -9.7, "upper_mark_eV": -2.1}, "N 2p": {"electrons_per_atom": 3.7, "centre_eV": -3.29, "lower_mark_eV": -8.1, "upper_mark_eV": -0.4}}, "shares_within_0.3_eV_of_the_valence_band_top_percent": {"N 2p": 96, "C 2p": 2, "the rest": 1}, "shares_within_0.3_eV_of_the_conduction_band_bottom_percent": {"La 4f": 57, "C 2p": 19, "La 5d": 13, "N 2p": 8, "the rest": 3}, "shares_of_the_highest_filled_state_percent": {"N 2p": 97, "C 2p": 1, "La 5d": 1, "the rest": 1}, "shares_of_the_lowest_empty_state_percent": {"C 2p": 31, "La 5d": 29, "La 4f": 21, "N 2p": 12, "the rest": 7}}, "structure": {"cell": {"a": 7.965, "b": 11.714, "c": 10.372}, "sites": [["La", "4c", 0, 0.2131, 0.25], ["C", "8g", 0.1408, 0.9137, 0.25], ["C", "16h", 0.1418, 0.3556, 0.5497], ["N", "4c", 0, 0.9696, 0.25], ["N", "8f", 0, 0.3412, 0.0098], ["N", "8g", 0.2284, 0.3692, 0.25], ["N", "16h", 0.225, 0.1349, 0.0949]], "relaxed_in": "r²SCAN", "starting_structure": "a calculated one from the Materials Project"}, "ground_state": {"method": "r²SCAN", "program": "our DFT code", "energy_above_hull_meV_per_atom": 279, "magnetic_order": "none"}, "run_times": {"this_property": ["Our DFT code, r²SCAN single point with density of states (32 atoms, 48 k-points, 486-point k-mesh for the density of states): 41 s on 16 vCPUs (AMD EPYC)."]}}